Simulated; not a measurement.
{"formula": "Sm4N2S3", "space_group": "C2/m", "property": "lattice thermal conductivity", "of": {"temperature_K": 300}, "method": {"name": "the phonons' Boltzmann equation with three-phonon, four-phonon and isotope scattering, and wave-like tunnelling between branches, on forces from r²SCAN", "program": "Our DFT code, phono3py 4.13 and FourPhonon 1.3, with our own scripts for the force constants", "known_error": "In our test of r²SCAN near 300 K on 44 crystals that are bonded in three dimensions, it lay typically 13% above single crystals' measured values and 50% above polycrystals', and one in ten was off by a factor of 2."}, "notes": ["The conductivity is a mean over directions, for the perfect lattice as it is at 0 K, whether or not that survives to this temperature.", "The force constants were fitted to the forces in 158 randomly displaced supercells, with Born charges found by perturbation theory in our DFT code with r²SCAN.", "The strongest bonds set the cubic forces' share, which says little of a loosely held atom.", "The carriers' medians are weighted by the heat that each mode carries, and that of the free path needn't be the product of the other two. These medians follow whichever modes still carry the heat, so more scattering can raise them.", "The carriers' speed along a direction is only its part that way, and the figures that name no direction are of the mean.", "Branches are counted from the lowest at each wavevector.", "The phonons' mesh has 1,050 wavevectors, and a listed mode's share of the heat is that of all its equivalent wavevectors together. The modes nearest Γ also stand for the longer waves that the mesh misses, so their shares, and those of the lowest frequencies, depend on the mesh.", "Tunnelling between branches is in the conductivity, and is left out of the shares of the heat and of the medians.", "The grains' walls are taken to scatter every phonon. The values by axis within one grain include tunnelling.", "The 4f levels of Sm, which scatter phonons and hold heat in a real crystal, are left out.", "An element's sites are numbered in the order in which the structure lists them.", "Wavevectors q are in the reciprocal axes of the conventional cell.", "Our tests of these vibrations against measurement had no crystal with a partly filled 4f shell in the core.", "The remaining notes are on the crystal's structure and ground state.", "Sm is calculated as trivalent, with its 4f electrons held in the core, so their moment and levels are left out. Its PAW file is pslibrary's, regenerated with an added f projector that was set by agreement with VASP.", "Sm's empty 4f level may really lie below the conduction band, and narrow the gap.", "The gap in r²SCAN is typically 20 to 30% too narrow, by our tests."], "caution": "The crystal's structure or ground state is in some doubt; see the notes after the results.", "values": {"conductivity_W_per_m_K": 7.1, "conductivity_by_axis_W_per_m_K": {"a": 5.1, "b": 11, "c": 5.8}, "principal_conductivities_W_per_m_K": [4.5, 5.8, 11], "isotopically_pure_conductivity_W_per_m_K": 7.3, "conductivity_in_100_nm_grains_W_per_m_K": 4.3, "conductivity_by_axis_within_one_100_nm_grain_W_per_m_K": {"a": 2.7, "b": 7.1, "c": 3.1}, "frequency_below_which_heat_is_carried_in_100_nm_grains_cm-1": {"50%": 72, "90%": 154}, "percent_of_heat_by_the_lowest_three_branches_in_100_nm_grains": 60, "lattice_thermal_diffusivity_mm2_per_s": 4.4, "isochoric_heat_capacity_MJ_per_m3_K": 1.6, "heat_carriers": {"median_free_path_nm": 49, "median_speed_km_per_s": 2.4, "median_lifetime_ps": 20, "percent_of_heat_capacity_that_carries_half_the_heat": 1.7}, "heat_carriers_along_the_best_direction": {"median_speed_km_per_s": 1.8, "median_lifetime_ps": 17, "percent_of_heat_capacity_that_carries_half_the_heat": 1.8}, "heat_carriers_along_the_worst_direction": {"median_speed_km_per_s": 1.6, "median_lifetime_ps": 23, "percent_of_heat_capacity_that_carries_half_the_heat": 0.72}, "frequency_below_which_heat_is_carried_cm-1": {"50%": 56, "90%": 117}, "percent_of_heat_by_frequency_cm-1": {"0 to 25": 15, "25 to 50": 29, "50 to 75": 25, "75 to 100": 16, "100 to 125": 7, "125 to 150": 2, "150 to 175": 1, "175 to 200": 0, "200 to 225": 0, "225 to 250": 1, "over 250": 4}, "percent_of_heat_by_branch": {"1": 28, "2": 22, "3": 22, "4": 6, "5": 5, "6": 3, "7 to 27": 13}, "modes_that_carry_the_most_heat": [{"branch": 2, "at": "q = (1/5, 1/15, −1/7)", "equivalent_wavevectors": 4, "frequency_cm-1": 22, "speed_km_per_s": 2.7, "lifetime_ps": 240, "percent_of_heat": 3.0}, {"branch": 3, "at": "q = (1/5, 0, −1/7)", "equivalent_wavevectors": 2, "frequency_cm-1": 27, "speed_km_per_s": 4.9, "lifetime_ps": 89, "percent_of_heat": 2.0}, {"branch": 1, "at": "q = (0, 1/15, 0)", "equivalent_wavevectors": 2, "frequency_cm-1": 15, "speed_km_per_s": 2.6, "lifetime_ps": 290, "percent_of_heat": 2.0}, {"branch": 1, "at": "q = (1/5, 0, −1/7)", "equivalent_wavevectors": 2, "frequency_cm-1": 12, "speed_km_per_s": 2.4, "lifetime_ps": 360, "percent_of_heat": 1.9}, {"branch": 1, "at": "q = (1/5, 1/15, −1/7)", "equivalent_wavevectors": 4, "frequency_cm-1": 19, "speed_km_per_s": 2.4, "lifetime_ps": 170, "percent_of_heat": 1.7}, {"branch": 3, "at": "q = (0, 1/15, 0)", "equivalent_wavevectors": 2, "frequency_cm-1": 30, "speed_km_per_s": 5.2, "lifetime_ps": 52, "percent_of_heat": 1.5}, {"branch": 3, "at": "q = (0, 1/15, 1/7)", "equivalent_wavevectors": 4, "frequency_cm-1": 40, "speed_km_per_s": 4.8, "lifetime_ps": 34, "percent_of_heat": 1.4}, {"branch": 3, "at": "q = (1/5, 1/15, 0)", "equivalent_wavevectors": 4, "frequency_cm-1": 40, "speed_km_per_s": 4.7, "lifetime_ps": 28, "percent_of_heat": 1.1}], "heat_capacity_weighted_anharmonic_linewidth_percent_of_frequency": 1.0, "cubic_forces_at_classical_thermal_displacements_percent_of_harmonic": 15, "four_phonon_percent_of_heat_carrying_phonons_scattering": 7, "tunnelling_percent_of_conductivity": 1}, "structure": {"cell": {"a": 13.246, "b": 3.927, "c": 10.137, "beta": 128.82}, "sites": [["Sm", "4i", 0.2439, 0, 0.3529], ["Sm", "4i", 0.4367, 0, 0.1441], ["N", "4i", 0.3543, 0, 0.6397], ["S", "2a", 0, 0, 0], ["S", "4i", 0.1698, 0, 0.781]], "relaxed_in": "r²SCAN", "starting_structure": "a measured one from the Crystallography Open Database"}, "ground_state": {"method": "r²SCAN", "program": "our DFT code", "energy_above_hull_meV_per_atom": 0, "magnetic_order_without_4f_moments": "none"}, "notes_on_the_results": {"notes": ["The direction of the lowest principal value lies 2° from the normal to b and c.", "The conductivity would be 8% higher without four-phonon scattering, and 2% lower in the relaxation-time approximation.", "Our own correction for the longest sound waves, which phono3py's mesh samples poorly, gives 10% of the conductivity.", "By the fitted force constants, the lowest optical mode at Γ is 81 cm⁻¹, moving the atoms mostly along a, with 90% of its kinetic energy on Sm (59% on Sm1 and 31% on Sm2); and the lowest mode of the waves that double the cell, at q = (1, 0, 1/2), is 40 cm⁻¹, with 90% of its kinetic energy on Sm (54% on Sm1 and 36% on Sm2). Under 40 cm⁻¹ the fit can be off by tens of cm⁻¹, and can hide a weak instability. A mode can be low because its atoms are heavy, so these shares needn't show which atom is held most loosely.", "A separate calculation of its harmonic spectrum, by frozen waves, found no imaginary mode at its own wavevectors.", "The remaining notes are on the crystal's structure and ground state.", "Learned potentials relaxed some other structures of this formula and put them higher, and DFT didn't calculate them, so one may still be lower."]}, "run_times": {"this_property": ["Drawing of randomly displaced supercells: 2 s on 4 vCPUs (AMD EPYC).", "Our DFT code, r²SCAN single point, 96 runs: from 8 s (45 atoms, 6 k-points) to 20 s (45 atoms, 18 k-points) on 16 vCPUs (AMD EPYC), summing to 19 min.", "Our DFT code, r²SCAN single point, 66 runs: from 13 s (27 atoms, 2×2×2 k-mesh) to 29 s (36 atoms, 2×2×2 k-mesh) on 4 vCPUs (AMD EPYC), summing to 23 min.", "Our DFT code, r²SCAN DFPT permittivity and Born charges with their ground state (9 atoms, 81 k-points, 160-point k-mesh for the field's response in a reduced basis, 336-point k-mesh for the sum of the electric susceptibility): 2.0 min on 16 vCPUs (AMD EPYC).", "phono3py and FourPhonon, phonon Boltzmann transport with three-phonon scattering and randomly sampled four-phonon processes, after a fit of force constants to given forces (9 atoms, 1,050 three-phonon q-points): 5.0 min on 16 vCPUs (Intel Xeon).", "Together these used 8.5 vCPU-hours."]}}